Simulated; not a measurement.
{"formula": "Ca5Cu2Rh2O12", "space_group": "P1", "property": "relaxed structure and formation energy", "method": {"name": "r²SCAN", "program": "dft", "known_error": "On oxides and halides in our tests, it missed measured formation enthalpies by 0.07 eV per atom and volumes by 1% on average. Its competing phases and elements may have used any of our builds. Put on one zero, their energies agreed within 0.13 meV per atom in nine of ten, but about one magnetic run in fifty ended in another state."}, "notes": ["A learned potential took the relaxation's first steps, and DFT finished it. No distortion of lower symmetry was looked for, except any that an order of spins or orbitals brings, so the crystal may be unstable against one.", "The hull is built from a list of measured and predicted phases of these elements, in the same method. Most of those were relaxed by a learned potential and then loosely by DFT, which in a few left the potential's cell as it was.", "In our tests the cohesive energies of 22 transition metals missed by 0.4 eV per atom on average, and a compound carries its elements' errors in proportion.", "A label such as Ca1 counts that element's sites, in the structure's order.", "The formation energy is relative to fcc Ca, fcc Cu, fcc Rh and O₂ molecules.", "Our list of phases has no other structure of this formula, so none was compared.", "The relaxed crystal is itself among the listed phases, one from the Materials Project.", "r²SCAN binds monovalent Cu in oxides too weakly against divalent Cu and the metal, by about 0.1 eV for each Cu atom in our test against measurement. So it makes Cu₂O unstable against CuO and Cu, though the real one is stable.", "Without a U, r²SCAN can turn an insulating oxide or halide with moments into a metal.", "The calculation leaves out spin–orbit coupling, which is strong on Rh, and can change or remove the moments, and with them the order and any gap.", "r²SCAN can give a metal moments that are too large, or that the real one lacks, and can choose the wrong order."], "caution": "Some of these results are doubtful; see the notes after them.", "structure": {"cell": {"a": 6.328, "b": 6.463, "c": 6.501, "alpha": 93.01, "beta": 90.39, "gamma": 91.62}, "sites": [["Ca", "1a", 0, 0, 0], ["Ca", "1a", 0.1102, 0.8681, 0.5102], ["Ca", "1a", 0.4899, 0.2047, 0.8237], ["Ca", "1a", 0.6063, 0.7056, 0.6567], ["Ca", "1a", 0.864, 0.4727, 0.1423], ["Cu", "1a", 0.4859, 0.7628, 0.2113], ["Cu", "1a", 0.9949, 0.4079, 0.578], ["Rh", "1a", 0.2332, 0.5975, 0.8928], ["Rh", "1a", 0.7304, 0.0894, 0.3969], ["O", "1a", 0.0245, 0.2007, 0.3751], ["O", "1a", 0.1535, 0.3197, 0.9594], ["O", "1a", 0.1938, 0.7254, 0.1802], ["O", "1a", 0.2785, 0.4912, 0.6077], ["O", "1a", 0.3054, 0.8874, 0.8138], ["O", "1a", 0.4508, 0.9526, 0.4257], ["O", "1a", 0.5346, 0.5743, 0.9918], ["O", "1a", 0.6901, 0.1605, 0.1117], ["O", "1a", 0.7111, 0.3822, 0.5148], ["O", "1a", 0.7727, 0.7924, 0.2873], ["O", "1a", 0.8007, 0.0173, 0.6841], ["O", "1a", 0.9456, 0.6245, 0.7711]], "relaxed_in": "r²SCAN", "before_relaxation": {"source": "a calculated one from the Materials Project", "space_group": "P1", "cell": {"a": 6.407, "b": 6.534, "c": 6.571, "alpha": 91.9, "beta": 90.53, "gamma": 90.99}, "sites": [["Ca", "1a", 0, 0, 0], ["Ca", "1a", 0.1107, 0.867, 0.5096], ["Ca", "1a", 0.4868, 0.1999, 0.8167], ["Ca", "1a", 0.6074, 0.7053, 0.6589], ["Ca", "1a", 0.8639, 0.4753, 0.1435], ["Cu", "1a", 0.4867, 0.7681, 0.213], ["Cu", "1a", 0.9965, 0.4058, 0.5832], ["Rh", "1a", 0.2355, 0.5955, 0.899], ["Rh", "1a", 0.7308, 0.0934, 0.3961], ["O", "1a", 0.0264, 0.2028, 0.3763], ["O", "1a", 0.1588, 0.3152, 0.9667], ["O", "1a", 0.1931, 0.7263, 0.1843], ["O", "1a", 0.2829, 0.4875, 0.6143], ["O", "1a", 0.3019, 0.8868, 0.8132], ["O", "1a", 0.4498, 0.9561, 0.428], ["O", "1a", 0.5371, 0.5778, 0.9955], ["O", "1a", 0.6915, 0.1667, 0.1069], ["O", "1a", 0.7101, 0.3846, 0.5158], ["O", "1a", 0.7772, 0.7981, 0.2866], ["O", "1a", 0.7994, 0.0133, 0.685], ["O", "1a", 0.9454, 0.6211, 0.7791]]}}, "values": {"formation_energy_eV_per_atom": -1.93, "energy_above_hull_meV_per_atom": 97, "cohesive_energy_eV_per_atom": 4.94, "band_gap_eV": 0.0, "states_at_fermi_level_per_eV_per_atom": 0.09, "unenhanced_sommerfeld_coefficient_mJ_per_K2_per_mol_of_atoms": 0.22, "density_g_per_cm3": 4.54, "volume_Å3_per_atom": 12.64, "magnetic_order": "ferrimagnetic", "kind_of_order_is_decided_in_this_method": false, "net_moment_μB_per_formula_unit": 0.0, "dimensions_of_bonding": 3, "is_polar": true, "nearest_neighbours_Å": {"Cu–O": 1.83, "Rh–O": 1.92, "Ca–O": 2.27}, "neighbours": {"Ca1 and Ca5": "8 O at 2.27 to 2.79 Å", "Ca2": "8 O at 2.29 to 2.79 Å", "Ca3": "8 O at 2.29 to 2.99 Å", "Ca4": "8 O at 2.33 to 2.71 Å", "Cu1": "4 O at 1.83 to 1.88 Å [CuO₄ square, angles 83 to 94°]", "Cu2": "5 O (4 at 1.84 to 1.87 and 1 at 2.76 Å) and 2 Rh at 2.75 and 2.82 Å [CuO₄ square, angles 85 to 98°; 1 more O at 2.89 Å]", "Rh1 and Rh2": "6 O at 1.92 to 2.04 Å [RhO₆ octahedron, angles 76 to 108°]", "O1, O3 and O4": "1 Cu at 1.84 to 1.87 Å, 1 Rh at 1.97 to 2.02 Å (Cu–O–Rh 90 to 95°) and 3 Ca at 2.36 to 2.79 Å", "O2": "1 Rh at 1.92 Å, 3 Ca (1 at 2.29, 1 at 2.40 and 1 at 2.43 Å) and 1 Cu at 2.76 Å", "O5 and O11": "1 Rh at 2.00 to 2.01 Å and 4 Ca at 2.32 to 2.49 Å", "O6": "1 Cu at 1.83 Å, 1 Rh at 1.97 Å (Cu–O–Rh 95°) and 3 Ca (1 at 2.29, 1 at 2.47 and 1 at 2.99 Å)", "O7": "1 Cu at 1.86 Å, 1 Rh at 2.02 Å (Cu–O–Rh 91°) and 3 Ca (2 at 2.42 and 1 at 2.58 Å)", "O8": "1 Rh at 1.95 Å and 3 Ca (1 at 2.27, 1 at 2.29 and 1 at 2.35 Å)", "O9": "1 Cu at 1.84 Å, 1 Rh at 2.01 Å (Cu–O–Rh 94°) and 3 Ca (1 at 2.35, 1 at 2.70 and 1 at 2.74 Å)", "O10 and O12": "1 Cu at 1.87 to 1.88 Å, 1 Rh at 2.00 to 2.04 Å (Cu–O–Rh 91°) and 4 Ca at 2.32 to 2.79 Å"}, "shortest_distances_of_other_pairs_Å": {"Ca–Rh": 2.91, "Ca–Cu": 3.0, "Ca–Ca": 3.28}, "lowest_mixture_of_other_formulas": [{"formula": "CaRhO3", "space_group": "Cmcm", "share_of_atoms": 0.476, "formation_energy_eV_per_atom": -1.919, "structure_is_from": "the Materials Project"}, {"formula": "CaCu2O4", "space_group": "I4_1/a", "share_of_atoms": 0.333, "formation_energy_eV_per_atom": -1.502, "structure_is_from": "the Materials Project"}, {"formula": "CaO", "space_group": "Fm-3m", "share_of_atoms": 0.191, "formation_energy_eV_per_atom": -3.219, "structure_is_from": "the Materials Project"}], "energy_above_that_mixture_meV_per_atom": 97}, "notes_on_the_results": {"notes": ["The states at the Fermi level are averaged over about 0.1 eV. Its bands overlap so little that this average may be what gives it most of them, so they and the Sommerfeld coefficient are only rough.", "Through its 8 O, each Ca shares faces with 2 to 4 Ca and 2 Rh, edges with 2 to 4 Ca and 0 to 3 Cu, and corners with 2 to 4 Ca, 1 to 5 Cu and 2 Rh. Through its 4 O, Cu1 shares edges with 3 Ca and 2 Rh, and corners with 7 Ca. Through its 5 O, Cu2 shares a face with 1 Rh, edges with 5 Ca and 1 Rh, and corners with 6 Ca. Through its 6 O, Rh1 shares faces with 5 Ca and 1 Cu, an edge with 1 Cu, and corners with 5 Ca. Through its 6 O, Rh2 shares faces with 5 Ca, edges with 2 Cu, and corners with 5 Ca.", "The magnetic order is undecided, since the lowest states are too close to rank with confidence.", "Any gap is under 0.05 eV, as the valence and conduction bands touch or nearly do."]}, "run_times": {"relaxation_and_ground_state": ["The learned potential PET-MAD, first guess at the structure, which DFT may not use (21 atoms): 16 s on 4 vCPUs (AMD EPYC).", "r²SCAN single point, 22 runs: from 16 s (21 atoms, 108 k-points, light settings) to 6.5 min (42 atoms, 192 k-points, spin-polarised) on 16 vCPUs (AMD EPYC), summing to 26 min.", "r²SCAN relaxation, 3 runs (spin-polarised): from 2.8 min (21 atoms, 144 k-points, 10 steps) to 4.9 min (42 atoms, 80 k-points, 10 steps) on 16 vCPUs (AMD EPYC), summing to 11 min.", "r²SCAN single point with band energies, 4 runs (21 atoms, 384 k-points, spin-polarised): from 75 s (bands at 30 k-points) to 3.8 min (bands at 437 k-points) on 16 vCPUs (AMD EPYC), summing to 8.5 min.", "Together these used 12 vCPU-hours."]}}